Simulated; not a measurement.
{"formula": "La6MoO12", "space_group": "R-3", "property": "pair of antisites", "of": {"defect": "La and Mo on each other's sites", "charge": 0}, "method": {"name": "r²SCAN supercell, relaxed in a fixed cell", "program": "dft", "known_error": "It wasn't checked against measurement; in our tests larger cells changed it by up to 0.52 eV, and may change it by more where the two atoms aren't neighbours or leave their sites."}, "notes": ["Two nearby atoms of unlike elements, from among La and Mo, were exchanged in a supercell of 76 atoms that repeats every 10.3 Å, and all atoms were relaxed in the fixed cell.", "Only the neutral defect was calculated, though in a crystal with a gap a charged one may cost less.", "The remaining notes are on the crystal's structure and ground state.", "The gap in r²SCAN is typically 20 to 30% too narrow, by our tests."], "values": {"energy_to_exchange_two_nearby_atoms_eV": 1.45}, "structure": {"cell": {"a": 10.294, "c": 9.939}, "sites": [["La", "18f", 0.0482, 0.2566, 0.6486], ["Mo", "3a", 0, 0, 0], ["O", "18f", 0.0375, 0.2277, 0.4046], ["O", "18f", 0.0403, 0.1754, 0.8939]], "relaxed_in": "r²SCAN", "starting_structure": "a calculated one from the Alexandria database"}, "ground_state": {"method": "r²SCAN", "program": "dft", "energy_above_hull_meV_per_atom": 8, "magnetic_order": "none"}, "notes_on_the_results": {"notes": ["The cheapest pair is La–Mo (3.75 Å), whose exchange takes 1.45 eV.", "The mean distance to the atoms that were nearest to each site goes from 2.42 to 2.14 Å with Mo on La's site (5 O, which end at 1.77 to 3.27 Å) and from 1.95 to 2.40 Å with La on Mo's site (6 O, which end at 2.26 to 2.57 Å). Those atoms are each site's nearest before the swap, and needn't be so afterwards. The distances that shorten by 0.4 Å or more, to under 3.6 Å, are 1 Mo–O from 2.33 to 1.77 Å, 1 Mo–O from 2.62 to 1.87 Å, 3 Mo–O from 2.41 to 1.89 Å, 1 O–O from 3.14 to 2.53 Å, 1 O–O from 3.33 to 2.54 Å, 1 O–O from 3.33 to 2.90 Å and 6 more, which may include new bonds. In all, 2 O move by 0.7 to 0.9 Å.", "The crystal's gap in r²SCAN is 2.78 eV, and the swap leaves 2.0 empty states in it, about 2.5 eV above the valence band. Its filled levels lie up to about 0.2 eV above the valence band.", "A learned potential (PET-OMat) gave DFT its first guesses. It also pushed the atoms around this pair to look for other minima, and the lowest that it reached in that way led DFT to a higher form. Also relaxed: La–Mo (4.26 Å), 0.11 eV higher; La–Mo (3.75 Å) from a pushed guess, 0.16 eV higher."]}, "run_times": {"this_property": ["The learned potential PET-OMat, relaxations of a supercell with an antisite pair (76 atoms, 2 defect positions): 52 s on 16 vCPUs (Intel Xeon).", "r²SCAN relaxation in a fixed cell, 4 runs (76 atoms, 2×2×2 k-mesh): from 48 s (6 steps) to 55 s (7 steps) on 16 vCPUs (AMD EPYC), summing to 3.5 min.", "r²SCAN single point, 8 runs (76 atoms): from 47 s (16 k-points) to 63 s (2×2×2 k-mesh, spin-polarised) on 16 vCPUs (AMD EPYC), summing to 7.2 min.", "r²SCAN single point, 2 runs (19 atoms): 14 s (32 k-points) and 17 s (4×4×4 k-mesh) on 4 vCPUs (AMD EPYC).", "Together these used 3.1 vCPU-hours.", "Its runs, timed or not, include those on the perfect crystal."]}}